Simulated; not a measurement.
{"formula": "RuRh5Pt2", "space_group": "I4/mmm", "property": "optical response and colour of a metal", "method": {"name": "r²SCAN", "program": "dft", "known_error": "In our tests on 21 metals, its reflectance near 633 nm missed the measured one by 4 percentage points in the median, but by 19 to 28 in copper, TiN and AuAl₂, and in an earlier test by 38 in VN."}, "notes": ["The spectrum is that of independent particles, without local fields or spin–orbit coupling. The free electrons' damping isn't calculated, but taken as 0.1 eV. The transitions between bands are smeared by 0.1 eV, and their lifetimes, which would smooth peaks and dips, are left out.", "A reflectance is a flat surface's at normal incidence, and the colour is that of its mirror reflection in daylight. They and ε are means over polarisations. The film is free-standing and has that mean ε, and the sunlight is AM1.5G. The sphere is far smaller than the wavelength, and a value for a range is a mean over photon energy.", "The lowest plasmon is taken as the first energy at which ε₁ rises through zero with an ε₂ under 2, or under 5 if that zero is sharp. The strongest peak of energy loss can lie far higher. Over 8 eV ε₁ often grazes zero, so the plasmon can be many eV wide, and another zero could have counted. Its energy hasn't been tested against measurement."], "structure": {"cell": {"a": 3.823, "c": 15.414}, "sites": [["Ru", "2a", 0, 0, 0], ["Rh", "2b", 0, 0, 0.5], ["Rh", "8g", 0, 0.5, 0.1196], ["Pt", "4e", 0, 0, 0.2516]], "relaxed_in": "r²SCAN", "starting_structure": "a calculated one from the Alexandria database"}, "values": {"unscreened_plasma_energy_of_free_electrons_eV": 6.99, "least_unscreened_plasma_energy_over_polarisations_eV": 6.12, "polarisation_of_plasmon_and_onset": "across c", "lowest_plasmon_eV": 8.87, "interband_onset_eV": null, "reflectance_percent": {"450 nm": 76, "550 nm": 80, "633 nm": 81, "650 nm": 81}, "permittivity_at_633_nm": {"ε1": -33, "ε2": 32}, "interband_ε2": {"0.5 eV": 269, "0.75 eV": 130, "1 eV": 79, "1.25 eV": 55, "1.5 eV": 45, "2 eV": 31, "3 eV": 16, "5 eV": 3.9}, "plasmonic_quality_−ε1/ε2_at_633_nm": 1.0, "colour_CIELAB": {"L*": 92, "a*": -1, "b*": 2, "C*": 2}, "sunlight_absorbed_by_an_opaque_piece_percent": 17, "daylight_through_a_10_nm_film_percent": 10, "width_of_hyperbolic_range_eV": 0.0, "absorption_of_a_small_sphere_in_water_um2_per_um3": {"400 to 700 nm": 6.6, "700 to 1350 nm": 1.4}, "mean_interband_ε2_from_800_to_2500_nm": 100}, "ground_state": {"method": "r²SCAN", "program": "dft", "energy_above_hull_meV_per_atom": 8, "magnetic_order": "none"}, "notes_on_the_results": {"notes": ["The free electrons' plasma energy is 6.99 eV (7.4 across c and 6.1 along c). The plasmon is given for light polarised across c, where the crystal conducts best. With the transitions between bands, the lowest plasmon lies at 8.87 eV, where that polarisation's ε₁ rises through zero and ε₂, with the free electrons' part, is 1.9.", "For light polarised across c, the ε₂ of the transitions between bands is already over 1 at 0.3 eV, the lowest energy that is looked at, so no onset is given. A clear window, in which it stays under 1 just above the plasmon, is looked for only where the plasmon lies under 5 eV.", "At 633 nm, depending on the polarisation, it reflects 81% across c and 79% along c, a contrast of 2 points.", "The absorption of a small sphere of it in water has no strong, clear peak between 0.5 and 5 eV, but rises to 88 μm² per μm³ by 5 eV. The sphere's plasmon needs ε₁ near −3.5 and a small ε₂."]}, "run_times": {"this_property": ["r²SCAN single point with independent-particle optics (8 atoms, 512 k-points, 148 bands, k·p interpolation between the k-points): 2.5 min on 4 vCPUs (AMD EPYC)."]}}